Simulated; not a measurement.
{"formula": "LaCo2Zn5", "space_group": "Immm", "property": "magnetocrystalline anisotropy and orbital moments", "method": {"name": "r²SCAN with spin–orbit coupling, in the projected form, by second variation, summed by tetrahedra", "program": "dft", "known_error": "On 20 ferromagnetic metals in our tests, given their measured structures and orders, it had the measured easy direction for 16 and the anisotropy constant within a factor of two for 10, but another order can reverse its sign. r²SCAN has no unique form for spins that can tilt. On 60 random magnets with small cells, in the DFT code but with smearing, older PAW data and coarser k-meshes, the spin–orbit part in its multicollinear form, which we trust less, differed from the projected form's by a median of 21%, and had the other sign for 6. In the projected form, second variation came within 10% of self-consistent runs for 56 of the 58 of those that had both."}, "notes": ["The anisotropy is for 0 K, and includes the dipolar energy. We haven't tested the orbital moments against measurements.", "The remaining notes are on the crystal's structure and ground state.", "r²SCAN puts the magnetic metals Cr, Fe and Co too low in energy beside many of their compounds, so one that has been made can seem unstable, most of all where that element is among its competing phases.", "r²SCAN can give a metal moments that are too large, or that the real one lacks, and can choose the wrong order."], "structure": {"cell": {"a": 3.872, "b": 7.279, "c": 9.419}, "sites": [["La", "2a", 0, 0, 0], ["Co", "4j", 0.5, 0, 0.246], ["Zn", "2d", 0.5, 0, 0.5], ["Zn", "8l", 0, 0.1821, 0.3413]], "relaxed_in": "r²SCAN", "starting_structure": "a calculated one from the Alexandria database"}, "values": {"anisotropy_constant_MJ_per_m3": 0.26, "anisotropy_energy_meV_per_magnetic_atom": 0.11, "easy_axis": "a", "hard_axis": "b", "direction_is_clear_of_the_k_point_error": true, "orbital_moments_μB": {"spins along a": {"Co": 0.074}, "spins along c": {"Co": 0.077}}}, "ground_state": {"method": "r²SCAN", "program": "dft", "energy_above_hull_meV_per_atom": 158, "magnetic_order": "antiferromagnetic"}, "notes_on_the_results": {"notes": ["In the calculated order, spins are parallel out to 3.87 Å, and opposed in all of the Co–Co pairs at 4.12 Å and in all at 4.63 Å. The real crystal's pattern can be another.", "Spin–orbit coupling is added to the collinear state by second variation. In r²SCAN the spin moments within atomic spheres are Co ±1.46 μB.", "The easiest direction is a. Spins along c cost 0.108 meV per magnetic atom more, and along b, the hardest, 0.225. The barrier between the first two is K = 0.260 MJ/m³, to within about 0.041 from the k-points and how they are summed.", "In meV per magnetic atom, the energy along c less that along a is made of +0.098 from spin–orbit coupling in second variation with smearing, +0.005 from removing the smearing and +0.004 from the dipolar fields between the atoms (without a sample's shape). Half the change in each element's spin–orbit energy is La +0.078, Co +0.048, Zn −0.037. That splits what two elements cause together equally between them, and would add up to the first part if second order were exact.", "Orbital moments are means over a site's atoms, projected on orthogonalised (Löwdin) atomic orbitals, in second variation, and positive where parallel to the atom's spin.", "The dipolar part is summed over the spin density of the run without spin–orbit coupling. It leaves out each atom's field on itself, taking an atom to be all the points that lie nearest to it. With touching spheres as the atoms, it would be +0.005 meV per magnetic atom, in place of +0.004.", "In its projected form, r²SCAN sees the spin density only along the direction that is being tested, so a tilt of the spins away from that direction has no exchange field.", "The finest k-mesh has 10,125 points. The directions' energies are summed on it by tetrahedra, which have no smearing but converge more slowly with the k-mesh. The density, the spin and orbital moments and the elements' shares have a Gaussian smearing of 0.1 eV. The PAW data and the cutoff, of 561 eV, are the defaults of the DFT code."]}, "run_times": {"this_property": ["r²SCAN single point (8 atoms, 375 k-points, spin-polarised): 88 s on 4 vCPUs (Intel Xeon).", "NumPy and SciPy, dipolar sum over the spin density: 7 s on 4 vCPUs (Intel Xeon).", "r²SCAN single point with force-theorem magnetic anisotropy, continued from the converged state, 2 runs (8 atoms, 375 k-points, spin-polarised): 11 min (3,000-point k-mesh for the non-self-consistent bands) and 31 min (10,125-point k-mesh for the non-self-consistent bands) on 4 vCPUs (Intel Xeon).", "Together these used 2.9 vCPU-hours."]}}